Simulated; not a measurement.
{"material": "amorphous Zn₇₄Sn₁₉Ga₇ oxide", "family": "amorphous oxide semiconductors", "design": {"base": "Zn", "second": "Ga", "second_percent": 7, "third": "Sn", "third_percent": 19, "fourth": null, "fourth_percent": 0}, "nominal_atomic_percent": {"Ga": 3.15, "O": 55.06, "Sn": 8.54, "Zn": 33.26}, "method": "One cell of this glass, which learned potentials quenched from the melt and DFT then relaxed. One cell's values scatter about the glass's. Springs kept the hot anions from pairing. So fast a quench leaves more disorder than a real glass has, and the composition may really crystallise or unmix. VASP then calculated the cells in r²SCAN+rVV10 at one k-point, without spin. A cell counts as relaxed if no force is over 0.15 eV/Å. A learned potential proposes how the ions follow a strain or a field, and directions in which it slides are pinned. That can leave one cell's modulus a fifth too high. The moduli are Voigt's averages, an upper bound. Neighbours are counted within 1.32 times the cation's usual distance to its three nearest anions, and their means are over the cations. The mean bond length averages each kind of bond's median. The formation energy is from the elements' crystals and molecules, whose runs had their own cutoff and k-meshes, with no correction. The electrons' responses are plain r²SCAN's. The spectrum is of independent electrons on a finer mesh, with the empty bands raised by HSE06's shift. Tauc's line is fitted where α is 30,000 to 200,000 per cm, and no gap is given where it ends well below the cells' lowest transitions. The index is at 633 nm, from ε∞ in a finite field, with that spectrum's dispersion.", "check_against_measurements": {"summary": "Against measurements on dense films and bulk glasses of oxides and oxynitrides, this method's mean error, and its root-mean-square error in a change, were: density 1% low and 5% (45 cases); Young's modulus 18% low and 21% (29 cases); index 1% high and 3% (34 cases); dielectric constant κ 3% low and 37% (76 cases); Tauc gap 13% low and 23% (31 cases, and 1 with no value). Over amorphous materials of all sorts, they were 1% high and 2% for 50 bond lengths, and 1% high and 13% for 53 coordination numbers. No formation energy or thermal conductivity was compared.", "properties": {"density": {"bar": "met", "least_change_taken_as_resolved": "12%"}, "Young's modulus": {"bar": "missed, with an error in a change of 21% (23% among films), against a bar of 11% and 64% for predicting no change", "least_change_taken_as_resolved": "26%"}, "refractive index": {"bar": "missed, with an error in a change of 4.1% among films, against a bar of 3.5% and 19% for predicting no change", "least_change_taken_as_resolved": "7%"}, "dielectric constant κ": {"bar": "missed, with an error in a change of 37% (45% among films), against a bar of 15% and 90% for predicting no change", "least_change_taken_as_resolved": "57%"}, "mean bond length": {"bar": "missed, with an error in a change of 2.7% among films, against a bar of 2% and 22% for predicting no change", "least_change_taken_as_resolved": "4%"}, "mean coordination number": {"bar": "missed, with an error in a change of 13% (15% among films), against a bar of 10% and 69% for predicting no change", "least_change_taken_as_resolved": "17%"}}}, "atoms_in_the_cell": {"Ga": 4, "O": 55, "Sn": 8, "Zn": 33}, "density_g_per_cm3": 5.776, "youngs_modulus_gpa": 109.531, "mean_coordination": 4.467, "mean_bond_length_angstrom": 1.996, "formation_energy_ev_per_atom": -1.643, "bulk_modulus_gpa": 105.594, "shear_modulus_gpa": 41.267, "failures": [], "structure_from_the_learned_potential": {"cubic_cell_side_angstrom": 10.743, "positions_angstrom": {"Ga": [[6.668, 0.184, 1.679], [0.364, 0.245, 0.817], [4.546, 2.03, 3.408], [10.193, 2.295, 5.904]], "O": [[1.795, 7.26, 2.222], [8.959, 2.559, 10.471], [8.417, 8.146, 9.121], [6.833, 6.144, 4.017], [5.485, 6.988, 8.712], [2.939, 0.734, 2.941], [1.034, 1.453, 10.188], [1.891, 5.073, 0.584], [10.292, 4.115, 5.778], [2.52, 1.886, 7.889], [7.552, 3.455, 5.794], [0.036, 6.925, 7.46], [8.005, 6.794, 6.706], [9.739, 9.667, 6.844], [3.311, 3.272, 2.16], [1.274, 8.685, 4.68], [9.658, 1.891, 7.6], [4.3, 8.896, 0.799], [9.444, 7.584, 1.82], [3.304, 2.698, 4.699], [6.383, 4.002, 0.604], [0.853, 1.521, 4.983], [9.961, 6.768, 4.316], [6.481, 9.384, 2.697], [0.912, 4.209, 3.172], [9.737, 10.31, 10.499], [8.817, 1.22, 5.082], [9.239, 5.733, 10.292], [5.895, 1.029, 4.471], [6.771, 10.561, 10.666], [1.228, 9.714, 8.308], [7.169, 1.034, 8.241], [2.612, 4.98, 7.124], [4.18, 8.511, 3.88], [4.419, 5.981, 1.734], [7.532, 4.54, 8.348], [6.323, 9.456, 6.56], [4.192, 4.184, 9.632], [1.998, 10.085, 0.375], [3.195, 7.892, 6.781], [3.996, 1.296, 10.254], [0.086, 10.001, 2.526], [4.159, 10.009, 8.662], [8.486, 9.109, 4.438], [5.24, 1.344, 1.795], [6.857, 6.907, 1.549], [2.742, 7.35, 9.702], [3.167, 5.712, 4.271], [5.799, 3.542, 3.54], [0.171, 1.76, 1.988], [8.073, 1.135, 2.489], [5.226, 5.042, 6.605], [8.442, 3.904, 2.963], [0.659, 4.203, 8.852], [2.889, 10.449, 5.891]], "Sn": [[0.169, 8.069, 3.064], [7.007, 5.336, 5.855], [5.161, 7.889, 2.261], [1.64, 2.318, 3.221], [2.426, 0.382, 9.227], [7.399, 2.344, 4.101], [6.489, 4.998, 2.306], [2.541, 5.241, 2.46]], "Zn": [[6.915, 8.104, 7.853], [5.734, 4.932, 8.786], [9.232, 2.62, 1.638], [10.564, 2.493, 9.197], [1.672, 7.78, 8.091], [9.504, 7.921, 5.898], [0.273, 5.187, 10.478], [3.484, 5.742, 10.472], [8.133, 0.033, 6.809], [10.017, 4.856, 4.01], [9.369, 10.677, 3.602], [9.114, 6.351, 8.401], [2.282, 8.224, 0.643], [4.516, 8.377, 9.65], [8.31, 0.744, 9.952], [6.545, 9.836, 4.642], [8.509, 7.571, 0.209], [4.355, 9.535, 6.746], [7.999, 4.226, 10.273], [4.563, 2.933, 0.492], [2.775, 9.925, 4.022], [8.077, 7.608, 3.233], [5.564, 0.527, 9.288], [2.566, 3.66, 8.619], [2.842, 7.429, 4.941], [3.711, 0.143, 1.158], [4.002, 6.349, 7.477], [9.979, 9.454, 8.799], [7.862, 2.76, 7.666], [0.968, 9.877, 6.308], [0.634, 5.088, 7.039], [3.624, 4.381, 5.558], [2.618, 1.568, 6.072]]}}, "structure_relaxed_by_dft": {"cubic_cell_side_angstrom": 10.704, "positions_angstrom": {"Ga": [[6.667, 0.161, 1.645], [0.359, 0.239, 0.83], [4.524, 2.009, 3.393], [10.167, 2.273, 5.896]], "O": [[1.785, 7.205, 2.22], [8.922, 2.542, 10.43], [8.381, 8.122, 9.073], [6.743, 6.176, 3.971], [5.479, 6.95, 8.705], [2.929, 0.714, 2.919], [1.042, 1.472, 10.192], [1.915, 5.035, 0.563], [10.271, 4.092, 5.757], [2.463, 1.887, 7.877], [7.525, 3.463, 5.76], [0.015, 6.907, 7.427], [7.97, 6.784, 6.659], [9.703, 9.655, 6.81], [3.293, 3.24, 2.147], [1.261, 8.639, 4.676], [9.631, 1.867, 7.593], [4.275, 8.847, 0.811], [9.407, 7.585, 1.8], [3.281, 2.686, 4.684], [6.359, 3.956, 0.594], [0.852, 1.467, 4.974], [9.897, 6.732, 4.299], [6.47, 9.329, 2.685], [0.901, 4.185, 3.161], [9.691, 10.267, 10.467], [8.779, 1.23, 5.064], [9.203, 5.731, 10.289], [5.864, 1.028, 4.472], [6.743, 10.474, 10.592], [1.218, 9.687, 8.274], [7.125, 1.061, 8.187], [2.606, 4.948, 7.107], [4.173, 8.464, 3.884], [4.415, 5.936, 1.728], [7.561, 4.551, 8.325], [6.303, 9.437, 6.53], [4.199, 4.166, 9.579], [1.99, 10.033, 0.366], [3.183, 7.854, 6.765], [3.984, 1.29, 10.211], [0.118, 9.959, 2.527], [4.134, 9.967, 8.629], [8.47, 9.099, 4.422], [5.242, 1.327, 1.781], [6.834, 6.875, 1.491], [2.729, 7.305, 9.662], [3.161, 5.673, 4.257], [5.765, 3.542, 3.53], [0.144, 1.745, 2.021], [8.046, 1.134, 2.479], [5.222, 5.032, 6.593], [8.393, 3.918, 2.939], [0.629, 4.22, 8.831], [2.891, 10.416, 5.859]], "Sn": [[0.162, 8.027, 3.06], [6.976, 5.347, 5.787], [5.145, 7.841, 2.266], [1.632, 2.293, 3.221], [2.407, 0.377, 9.206], [7.363, 2.34, 4.079], [6.459, 4.98, 2.277], [2.528, 5.199, 2.451]], "Zn": [[6.883, 8.082, 7.816], [5.74, 4.891, 8.724], [9.196, 2.627, 1.625], [10.529, 2.499, 9.185], [1.654, 7.757, 8.059], [9.489, 7.896, 5.889], [0.28, 5.213, 10.464], [3.528, 5.728, 10.446], [8.087, 0.038, 6.761], [9.967, 4.834, 3.99], [9.369, 10.665, 3.595], [9.054, 6.302, 8.373], [2.258, 8.176, 0.64], [4.505, 8.35, 9.623], [8.275, 0.741, 9.884], [6.521, 9.8, 4.616], [8.427, 7.563, 0.203], [4.339, 9.495, 6.719], [7.981, 4.22, 10.253], [4.549, 2.913, 0.48], [2.766, 9.869, 3.999], [8.039, 7.613, 3.213], [5.541, 0.532, 9.224], [2.534, 3.654, 8.632], [2.817, 7.379, 4.94], [3.718, 0.122, 1.147], [3.975, 6.319, 7.494], [9.942, 9.417, 8.76], [7.854, 2.774, 7.627], [0.955, 9.888, 6.268], [0.64, 5.082, 7.012], [3.638, 4.355, 5.554], [2.633, 1.568, 6.072]]}}, "run_times": ["melt and quench on the learned potential PET-MAD-S 1.6 (with VASP's single points, to correct its pressure), 6 runs (98 to 100 atoms): 3,381 to 5,493 s each on 16 vCPUs (AMD EPYC).", "r²SCAN+rVV10 relaxation in VASP, 6 runs (98 to 100 atoms): 943 to 1,923 s each on 16 vCPUs (AMD EPYC).", "r²SCAN response to a field in VASP, 4 runs (98 to 100 atoms): 3,429 to 4,862 s each on 16 vCPUs (AMD EPYC).", "r²SCAN+rVV10 force constants in VASP, 4 runs (98 to 100 atoms): 1,820 to 4,316 s each on 16 vCPUs (AMD EPYC, Intel Xeon).", "r²SCAN+rVV10 elastic constants in VASP, 6 runs (98 to 100 atoms): 2,556 to 7,414 s each on 16 vCPUs (AMD EPYC, Intel Xeon).", "HSE06 levels in VASP, 4 runs (98 to 100 atoms): 377 to 496 s each on 16 vCPUs (AMD EPYC, Intel Xeon).", "r²SCAN optical spectrum in VASP, 4 runs (98 to 100 atoms): 1,895 to 2,374 s each on 16 vCPUs (AMD EPYC)."]}